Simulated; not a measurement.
{"formula": "KSbSe2", "space_group": "P-1", "property": "relaxed structure and ground state", "method": {"name": "r²SCAN", "program": "dft", "spin_orbit_shift_from": {"band gap": "r²SCAN+SOC", "formation energy": "r²SCAN+SOC"}, "in_general": "The crystal is relaxed with density functional theory in a plane-wave PAW code, using r²SCAN, a meta-GGA functional, with spin. DFT starts from a learned potential's guess (PET-MAD or PET-OMat) where that lies near the starting structure, and from the starting structure too where the guess goes far. A few collinear magnetic orders are tried wherever a moment survives, and the relaxation keeps the starting symmetry unless such an order lowers it. All this is at 0 K, for perfectly ordered crystals, without zero-point energy, spin–orbit coupling, a Hubbard U or long-range dispersion forces."}, "structure": {"cell": {"a": 6.537, "b": 6.531, "c": 12.518, "alpha": 98.61, "beta": 99.11, "gamma": 102.94}, "sites": [["K", "2i", 0.0598, 0.3206, 0.1523], ["K", "2i", 0.4191, 0.73, 0.5901], ["Sb", "2i", 0.0781, 0.1954, 0.6484], ["Sb", "2i", 0.4941, 0.7784, 0.0892], ["Se", "2i", 0.0625, 0.2118, 0.4057], ["Se", "2i", 0.1039, 0.2122, 0.8774], ["Se", "2i", 0.4782, 0.8189, 0.8655], ["Se", "2i", 0.487, 0.2509, 0.6739]], "relaxed_in": "r²SCAN", "starting_structure": "a measured one from the Crystallography Open Database", "before_relaxation": {"space_group": "P-1", "cell": {"a": 6.445, "b": 6.45, "c": 12.481, "alpha": 99.25, "beta": 99.44, "gamma": 103.16}, "sites": [["K", "2i", 0.0637, 0.3241, 0.1536], ["K", "2i", 0.4159, 0.7264, 0.5868], ["Sb", "2i", 0.0792, 0.1955, 0.6512], ["Sb", "2i", 0.4912, 0.7759, 0.086], ["Se", "2i", 0.0631, 0.2142, 0.4057], ["Se", "2i", 0.1036, 0.2157, 0.8792], ["Se", "2i", 0.4758, 0.8173, 0.8646], ["Se", "2i", 0.4909, 0.2526, 0.6762]]}}, "values": {"volume_Å3_per_atom": 31.54, "density_g_per_cm3": 4.2, "formation_energy_eV_per_atom": -0.82, "cohesive_energy_eV_per_atom": 2.93, "band_gap_eV": 1.75, "least_direct_gap_eV": 1.76, "formation_energy_with_spin_orbit_eV_per_atom": -0.815, "band_gap_with_spin_orbit_eV": 1.7, "magnetic_order": "none"}, "measured": ["Measured at an unlisted temperature: a = 6.445 Å, b = 6.450 Å, c = 12.481 Å, α = 99.25°, β = 99.44° and γ = 103.16° (Zeitschrift für Naturforschung B 32, 1346, 1977; COD 7221206). The relaxed volume is 3.5% larger. In the measured cell, the relaxed fractional coordinates put every atom within 0.05 Å of its measured place."], "notes_on_the_results": {"notes": ["Relaxed KSbSe₂: space group P-1, 16 atoms in the primitive cell, 31.54 Å³ per atom, 4.20 g/cm³", "Neighbours: K1 and K2 have 7 Se at 3.26 to 3.83 Å. Sb1 and Sb2 have 4 Se at 2.56 to 3.04 Å [SbSe₄, with angles of 87 to 178°]. Se1 has 2 Sb at 2.56 and 3.04 Å and 4 K (3 at 3.26 to 3.35 and 1 at 3.83 Å). Se2 and Se3 have 2 Sb at 2.56 to 2.84 Å (92 to 93° apart) and 3 K at 3.35 to 3.50 Å. Se4 has 2 Sb at 2.58 and 2.99 Å (89° apart) and 4 K at 3.31 to 3.71 Å. The shortest K–Sb distance is 3.90 Å, Sb–Sb 3.91 Å and K–K 3.92 Å.", "Formation energy: −0.820 eV per atom, from bcc K (space group Im-3m), rhombohedral Sb (space group R-3m) and trigonal Se (space group P3_121).", "Magnetism: no moments survive from a start with parallel spins.", "Band gap (r²SCAN): 1.75 eV, indirect, from the zone-boundary point k = (0, 0.5, 0) to a point near k = (−0.49, 0.29, 0.28). The least direct gap is 1.76 eV, at the zone-boundary point k = (0, 0.5, 0). Here k is in the reciprocal axes of the conventional cell.", "Band gap in r²SCAN, with spin–orbit coupling: 1.70 eV, against 1.75 eV without it. With it the least direct gap is 1.72 eV.", "In r²SCAN the coupling raises the formation energy by 0.005 eV per atom, to −0.815."]}, "run_times": {"this_calculation": ["r²SCAN single point, 2 runs (16 atoms): 16 s (24 k-points, spin-polarised) and 21 s (100 k-points) on 16 vCPUs (Intel Xeon).", "r²SCAN single point (16 atoms, 18 k-points): 16 s on 4 vCPUs (Intel Xeon).", "r²SCAN relaxation (16 atoms, 24 k-points, 9 steps): 27 s on 16 vCPUs (Intel Xeon).", "r²SCAN single point with band energies, 2 runs (16 atoms, 24 k-points): 17 s (bands at 76 k-points) and 19 s (bands at 111 k-points) on 16 vCPUs (Intel Xeon).", "r²SCAN+SOC single point with band energies (16 atoms, 18 k-points, bands at 11 k-points): 25 s on 16 vCPUs (Intel Xeon).", "Together these used 34 vCPU-minutes."]}}